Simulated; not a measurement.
{"material": "amorphous SiO₂/largely crystalline HfO₂ with an oxide layer of Ti", "family": "dipole layers between amorphous silica and largely crystalline hafnia", "design": {"dopant": "Ti", "codopant": null, "share": 50}, "added_cations_1e14_per_cm2": {"Ti": 7.26}, "method": "Learned potentials made this structure. NEP89 quenched the two films, and PET-MAD relaxed them, and then, with every mass set to 25 u, melted the middle of the stack at 5000 K, held it at 3200 K for 4.5 ps, cooled it to 1400 K in 9 ps and then to 100 K, and relaxed it. r²SCAN at 500 eV (PAW, Γ point, dipole correction) then relaxed it for up to 12 steps, towards 0.12 eV/Å. Atoms tagged 0 stayed where the potentials put them, and those tagged 2 moved as one body. The undoped stacks' and crystalline oxides' values were calculated beforehand in the DFT code, with the same PAW files. A threshold shift is the vacuum step of a blank, which is the same stack with a layer of HfO₂, less this stack's.", "check_against_measurements": "This method missed its check: for six elements, differences between mean shifts were 0.32 V off, where 0.25 was allowed and predicting no change gives 0.44. That supports a large change's direction, and not its size. The other quantities are unchecked. Measured with Ti alone, in other stacks: about +0.25 V for 1 nm of its oxide (Maeng et al., Applied Physics Letters 96, 082905, 2010).", "limits": "There is no silicon channel, gate metal or fixed charge, and the layer was put at the interface by hand. The potentials have no explicit long-range electrostatics. PET-MAD's energies favour large dipoles more than r²SCAN's do, so it probably exaggerates differences between layers. The slab's free faces can set its gap. The melt's height is fixed by an assumed volume for each oxide, which the added thickness mostly repeats.", "note": "This is one small glass. Its step scatters from glass to glass by 0.6 to 1.2 V, depending on the layer, so only the mean of many is a prediction. A state's shares are as the DFT code divides it among the atoms, and another division would give other shares.", "zero_of_the_shifts": "The blank only adds HfO₂ to HfO₂, which should shift nothing, yet its vacuum step lies 0.26 ± 0.05 V from that of the stack with no layer, for an unknown cause. So the zero of these shifts is unsure by about that much, and those from the blank were mostly more negative than the measured ones. This layer's mean shift is negative from the blank and positive from the stack with no layer, so the calculation doesn't show which way it moves a threshold.", "threshold_shift_of_all_cells_V": {"mean": -0.029, "standard_error": 0.062, "cells": 127, "mean_from_the_stack_with_no_layer": 0.234}, "r2SCAN": {"vacuum_step_hafnia_less_silica_eV": -1.611, "slab_gap_eV": 2.58, "highest_filled_state_shares": {"O": 0.94, "Si": 0.0, "Hf": 0.06, "Ti": 0.0}, "lowest_empty_state_shares": {"O": 0.19, "Si": 0.0, "Hf": 0.03, "Ti": 0.77}, "threshold_shift_V": -0.333, "largest_force_left_eV_per_angstrom": 0.073, "dopants": {"Ti": {"effective_coordination_number": 4.16, "oxygen_bond_angstrom": 1.854, "share_of_its_oxygens_on_Si": 0.46, "share_of_its_oxygens_on_Hf": 0.5}}, "Si_O_Si_bridges": 40, "oxygens_on_one_Si": 16, "O_O_bonds": 0}, "structure_from_the_learned_potentials": {"cell_angstrom": [10.5, 10.5, 29.0], "elements": "O O O O O Si Si O Si Si Si Si O O O O O O Si O O O Si O Si Si O Si Si O O O O O O Si O O O O Si O O O O Si Si Si O O O Si Si Si O O O O O O O Si O O O Si O O Si Si O O Hf Hf O Hf Hf O Hf O O O O O Hf O O O O Hf O O Hf Hf Hf Hf Hf O Hf O O Hf Hf O O O O O O O O Hf O O Hf O Hf O O O O O Hf O O Hf O O O O O Hf O O O O Hf O Hf O O O Hf O Ti Ti Ti O O O O O O Ti O O Ti O O O O Ti Ti O Ti O O O", "tags": "111000101010110100111100010011000101110011101011010100111101110001110000212121122211121111122121111122212111222222222221211111122122211121121222111111111111111111111111", "positions_angstrom": [[7.534, 1.627, 10.968], [1.722, 7.623, 10.134], [8.298, 8.146, 14.552], [3.056, 2.138, 5.303], [9.836, 2.84, 7.596], [6.588, 8.017, 8.553], [8.501, 0.525, 11.668], [6.633, 6.939, 7.348], [3.003, 8.25, 9.402], [5.746, 5.693, 6.86], [9.385, 5.974, 12.213], [9.728, 3.36, 6.041], [8.933, 9.911, 10.556], [0.534, 3.424, 14.365], [7.892, 8.933, 8.398], [1.421, 10.046, 11.441], [4.562, 0.267, 6.47], [6.863, 2.815, 7.536], [6.692, 7.139, 11.537], [1.779, 1.98, 12.26], [10.3, 6.183, 10.917], [6.536, 7.293, 9.956], [1.737, 2.535, 6.137], [1.404, 1.349, 7.213], [3.181, 6.99, 6.716], [0.391, 6.889, 9.587], [0.522, 5.616, 8.545], [4.098, 9.515, 7.337], [9.87, 8.224, 17.504], [3.11, 2.847, 14.5], [2.936, 9.624, 8.489], [5.341, 8.984, 8.226], [10.031, 4.957, 6.167], [9.893, 1.22, 12.085], [1.696, 6.51, 6.315], [0.826, 1.05, 11.32], [3.656, 9.681, 12.9], [4.053, 8.544, 10.576], [3.284, 7.019, 8.351], [5.412, 4.876, 8.222], [4.742, 9.43, 11.744], [0.626, 1.523, 9.744], [8.23, 7.095, 12.007], [1.871, 3.975, 6.905], [6.21, 5.62, 11.826], [6.883, 3.196, 5.941], [9.861, 7.828, 14.418], [1.919, 3.08, 13.425], [3.531, 8.483, 6.214], [2.535, 7.105, 12.565], [0.426, 2.668, 5.181], [2.827, 5.711, 13.287], [5.512, 3.273, 8.336], [0.095, 1.511, 8.168], [10.161, 8.199, 8.943], [9.583, 4.994, 16.066], [2.139, 4.457, 12.56], [8.824, 2.507, 15.423], [6.562, 4.777, 5.812], [5.264, 0.372, 11.206], [7.713, 10.448, 12.945], [9.207, 9.526, 9.009], [9.449, 0.382, 8.071], [4.343, 6.039, 6.136], [8.344, 2.953, 5.333], [5.94, 1.852, 11.118], [5.454, 2.703, 9.832], [5.956, 8.414, 12.247], [0.892, 5.282, 7.007], [4.426, 1.811, 6.094], [4.299, 2.592, 7.517], [5.72, 2.302, 5.246], [7.349, 1.778, 23.389], [3.654, 2.686, 19.648], [2.096, 0.634, 23.808], [0.362, 0.059, 19.534], [3.848, 1.784, 23.389], [5.503, 9.382, 20.194], [5.396, 5.093, 17.876], [2.093, 5.888, 23.816], [0.345, 3.038, 21.81], [9.096, 8.327, 23.758], [4.248, 6.413, 19.002], [5.598, 3.422, 16.637], [2.299, 5.713, 18.984], [5.6, 0.634, 23.812], [1.947, 6.264, 17.093], [8.004, 3.336, 17.897], [3.465, 3.978, 18.029], [7.113, 1.925, 16.601], [2.099, 7.258, 20.007], [0.343, 5.563, 22.002], [3.843, 7.038, 23.386], [3.681, 8.439, 19.616], [9.096, 9.695, 22.28], [1.065, 4.65, 16.129], [7.598, 2.648, 19.753], [8.398, 8.803, 17.644], [3.762, 2.34, 16.446], [0.502, 4.469, 18.207], [9.093, 5.886, 23.819], [0.345, 1.78, 23.389], [5.597, 9.699, 22.284], [5.752, 9.252, 17.727], [5.595, 5.89, 23.816], [9.36, 1.727, 20.132], [7.194, 4.427, 14.411], [5.625, 3.634, 19.759], [7.348, 0.312, 21.991], [5.595, 3.076, 23.764], [9.097, 3.072, 23.772], [2.095, 9.701, 22.28], [2.092, 8.329, 23.752], [0.345, 8.289, 21.799], [7.346, 7.035, 23.388], [0.345, 0.316, 21.994], [9.095, 4.445, 22.297], [7.355, 3.035, 21.81], [5.592, 8.33, 23.758], [2.966, 0.361, 16.222], [3.846, 8.29, 21.8], [7.106, 1.033, 18.556], [0.301, 3.067, 19.683], [1.726, 1.709, 19.726], [7.12, 5.964, 18.151], [7.235, 9.58, 19.088], [5.498, 9.047, 15.014], [7.35, 8.284, 21.802], [3.845, 5.562, 22.003], [0.48, 0.235, 15.429], [3.849, 0.316, 21.996], [5.596, 4.45, 22.294], [2.098, 3.075, 23.764], [4.701, 6.199, 16.309], [8.999, 4.328, 20.054], [0.579, 9.3, 17.888], [0.344, 7.037, 23.386], [0.256, 8.751, 13.467], [8.915, 5.234, 18.138], [9.094, 0.629, 23.81], [9.109, 9.674, 20.09], [7.348, 5.562, 22.002], [2.093, 4.448, 22.293], [3.848, 3.038, 21.807], [4.744, 9.842, 16.428], [0.015, 1.764, 16.145], [3.219, 7.08, 16.028], [2.191, 9.756, 20.113], [5.61, 2.796, 12.409], [10.324, 1.386, 17.887], [3.258, 8.564, 17.316], [2.213, 5.79, 14.81], [9.984, 6.31, 13.742], [5.841, 4.453, 13.121], [7.755, 0.197, 15.756], [2.096, 4.161, 20.243], [7.216, 9.587, 14.495], [4.101, 1.425, 18.298], [4.376, 5.371, 13.603], [9.02, 4.429, 12.529], [1.584, 2.756, 16.573], [2.001, 8.847, 12.785], [1.73, 9.586, 16.209], [9.981, 6.889, 18.369], [8.97, 4.134, 14.404], [2.451, 8.505, 14.905], [10.429, 7.918, 15.959], [5.345, 1.084, 15.943]]}, "structure_after_r2SCAN": {"cell_angstrom": [10.5, 10.5, 29.0], "elements": "O O O O O Si Si O Si Si Si Si O O O O O O Si O O O Si O Si Si O Si Si O O O O O O Si O O O O Si O O O O Si Si Si O O O Si Si Si O O O O O O O Si O O O Si O O Si Si O O Hf Hf O Hf Hf O Hf O O O O O Hf O O O O Hf O O Hf Hf Hf Hf Hf O Hf O O Hf Hf O O O O O O O O Hf O O Hf O Hf O O O O O Hf O O Hf O O O O O Hf O O O O Hf O Hf O O O Hf O Ti Ti Ti O O O O O O Ti O O Ti O O O O Ti Ti O Ti O O O", "tags": "111000101010110100111100010011000101110011101011010100111101110001110000212121122211121111122121111122212111222222222221211111122122211121121222111111111111111111111111", "positions_angstrom": [[7.502, 1.643, 10.889], [1.705, 7.628, 10.118], [8.185, 8.3, 14.557], [3.056, 2.138, 5.303], [9.836, 2.84, 7.596], [6.588, 8.017, 8.553], [8.466, 0.56, 11.617], [6.633, 6.939, 7.348], [2.989, 8.251, 9.397], [5.746, 5.693, 6.86], [9.347, 6.104, 12.208], [9.728, 3.36, 6.041], [8.934, 9.922, 10.547], [0.417, 3.602, 14.374], [7.892, 8.933, 8.398], [1.408, 10.174, 11.437], [4.562, 0.267, 6.47], [6.863, 2.815, 7.536], [6.651, 7.197, 11.544], [1.668, 2.134, 12.272], [10.248, 6.239, 10.901], [6.505, 7.312, 9.96], [1.737, 2.535, 6.137], [1.404, 1.349, 7.213], [3.181, 6.99, 6.716], [0.377, 6.903, 9.567], [0.522, 5.616, 8.545], [4.098, 9.515, 7.337], [9.733, 8.484, 17.453], [3.0, 3.028, 14.465], [2.936, 9.624, 8.489], [5.341, 8.984, 8.226], [10.031, 4.957, 6.167], [9.83, 1.291, 12.058], [1.696, 6.51, 6.315], [0.773, 1.162, 11.317], [3.624, 9.773, 12.884], [4.024, 8.561, 10.578], [3.284, 7.019, 8.351], [5.412, 4.876, 8.222], [4.695, 9.478, 11.728], [0.603, 1.596, 9.738], [8.192, 7.217, 11.997], [1.871, 3.975, 6.905], [6.209, 5.667, 11.84], [6.883, 3.196, 5.941], [9.754, 8.022, 14.382], [1.786, 3.254, 13.418], [3.531, 8.483, 6.214], [2.431, 7.269, 12.575], [0.426, 2.668, 5.181], [2.728, 5.86, 13.265], [5.512, 3.273, 8.336], [0.095, 1.511, 8.168], [10.168, 8.212, 8.906], [9.436, 5.233, 16.039], [1.974, 4.634, 12.554], [8.714, 2.714, 15.415], [6.562, 4.777, 5.812], [5.228, 0.407, 11.171], [7.643, 10.515, 12.887], [9.207, 9.529, 8.999], [9.449, 0.382, 8.071], [4.343, 6.039, 6.136], [8.344, 2.953, 5.333], [5.918, 1.882, 11.104], [5.415, 2.749, 9.841], [5.893, 8.455, 12.248], [0.892, 5.282, 7.007], [4.426, 1.811, 6.094], [4.299, 2.592, 7.517], [5.72, 2.302, 5.246], [7.19, 2.041, 23.341], [3.496, 2.966, 19.612], [1.937, 0.898, 23.76], [0.212, 0.322, 19.499], [3.69, 2.048, 23.341], [5.354, 9.65, 20.146], [5.262, 5.347, 17.857], [1.934, 6.151, 23.768], [0.187, 3.301, 21.762], [8.937, 8.591, 23.71], [4.1, 6.691, 18.952], [5.455, 3.669, 16.622], [2.146, 5.987, 18.943], [5.442, 0.897, 23.764], [1.794, 6.536, 17.051], [7.85, 3.6, 17.849], [3.322, 4.261, 17.998], [6.975, 2.17, 16.564], [1.951, 7.526, 19.967], [0.185, 5.826, 21.954], [3.685, 7.301, 23.338], [3.531, 8.702, 19.573], [8.938, 9.959, 22.232], [0.929, 4.906, 16.112], [7.451, 2.912, 19.707], [8.267, 9.082, 17.581], [3.627, 2.599, 16.429], [0.356, 4.74, 18.166], [8.935, 6.149, 23.771], [0.186, 2.044, 23.341], [5.439, 9.962, 22.236], [5.618, 9.511, 17.675], [5.437, 6.153, 23.768], [9.21, 1.998, 20.08], [7.05, 4.544, 14.416], [5.474, 3.929, 19.731], [7.19, 0.576, 21.943], [5.437, 3.34, 23.716], [8.938, 3.336, 23.724], [1.936, 9.965, 22.232], [1.934, 8.592, 23.704], [0.186, 8.552, 21.751], [7.188, 7.298, 23.34], [0.186, 0.579, 21.946], [8.937, 4.708, 22.249], [7.197, 3.299, 21.762], [5.433, 8.594, 23.71], [2.842, 0.606, 16.197], [3.688, 8.553, 21.752], [6.969, 1.29, 18.515], [0.154, 3.328, 19.64], [1.58, 1.981, 19.681], [6.974, 6.241, 18.146], [7.091, 9.829, 19.043], [5.39, 9.268, 14.971], [7.192, 8.548, 21.754], [3.686, 5.826, 21.955], [0.367, 0.465, 15.392], [3.691, 0.579, 21.948], [5.437, 4.714, 22.246], [1.939, 3.339, 23.716], [4.592, 6.448, 16.268], [8.848, 4.591, 20.002], [0.433, 9.563, 17.847], [0.185, 7.3, 23.338], [0.138, 8.94, 13.422], [8.76, 5.496, 18.097], [8.936, 0.892, 23.762], [8.951, 9.949, 20.038], [7.189, 5.825, 21.954], [1.934, 4.712, 22.245], [3.689, 3.301, 21.759], [4.63, 10.092, 16.362], [-0.087, 2.008, 16.103], [3.102, 7.316, 16.009], [2.037, 10.023, 20.064], [5.62, 2.817, 12.414], [10.196, 1.636, 17.843], [3.123, 8.812, 17.28], [2.155, 5.966, 14.803], [9.921, 6.487, 13.736], [5.738, 4.509, 13.102], [7.614, 0.438, 15.702], [1.936, 4.435, 20.2], [7.124, 9.764, 14.481], [3.962, 1.704, 18.277], [4.275, 5.48, 13.512], [8.944, 4.574, 12.553], [1.468, 3.014, 16.573], [1.932, 9.013, 12.816], [1.605, 9.83, 16.192], [9.825, 7.152, 18.326], [8.844, 4.328, 14.408], [2.33, 8.74, 14.885], [10.32, 8.156, 15.924], [5.204, 1.338, 15.9]]}, "run_times": ["melt and quench of 2 cells with the learned potential PET-MAD, 64 runs (168 atoms): 2,288 to 5,323 s each on 4 vCPUs (AMD EPYC, Intel Xeon).", "r²SCAN relaxation, 128 runs (168 atoms): 71 to 881 s each on 16 vCPUs (AMD EPYC, Intel Xeon).", "HSE06 single point, 4 runs (168 atoms): 429 to 846 s each on 16 vCPUs (AMD EPYC, Intel Xeon)."]}